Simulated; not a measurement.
{"subject": "Diffusion of one Pd adatom at a B step (with a triangular microfacet) of Hf(0001)", "series": ["Adatoms at a B step (with a triangular microfacet) of Hf(0001), in which the adatom changes", "Pd adatoms at a B step (with a triangular microfacet) of metals' close-packed faces, in which the substrate's metal changes"], "substrate": "The cell has Hf₁₀₈ and one adatom, in 9.48 × 22.45 Å at 90°, and is 26.1 Å high. It was cut from the hcp crystal (a = 3.160 Å in PBEsol, and r²SCAN+rVV10's c/a of 1.577), with close-packed rows along x, and its lowest 54 atoms are held. The slab is the vicinal (1 0 -1 8) face, whose straight steps have no kinks and lie only four or five rows apart. The clean slab was relaxed in each semilocal method, also from one random shake, which found nothing lower by over 0.02 eV. No other reconstruction was tried, whatever the real face does.", "method": {"PBEsol": "Plane-wave PAW in the DFT code, with a cutoff of 420 eV (the middle of a smooth one), 4 × 2 k-points shifted off Γ, Gaussian smearing of 0.15 eV extrapolated to zero, and a dipole correction. Sites and saddles were run without spin, unless a test of each found a lower magnetic state. Each site and saddle is converged to 0.03 eV/Å on DFT's own forces, and each saddle's DFT curvature along its path is negative or nearly zero, unless a doubt says otherwise. Forces had an SCF tolerance of 1e-6 eV an atom, which is looser than the default. Each energy had the default, and the program's search for lower electronic states. In a magnetic slab that search keeps the order of the slab's moments.", "r²SCAN+rVV10": "Converged in the same way at its own lattice constant (+0.8%), with a cutoff of 450 eV. Its points began at PBEsol's, and it had no search of its own for other sites or paths.", "RPBE": "Converged in the same way at its own lattice constant (+2.3%), with a cutoff of 420 eV. Its points began at PBEsol's, and it had no search of its own for other sites or paths.", "search": "The learned potential PET-MAD-S v1.6.0 and then PET-OMAD-S v1.0.0, corrected to this case's 48 PBEsol points, proposed the structures. From 23 unlike places it found 8 sites and traced 9 paths between sites, and 3 exchanges with one surface atom, of which DFT followed the lowest if it came within about 0.6 eV of the hops. Every energy here is DFT's, but which sites a saddle joins, and the stability of each point in other directions, rest on that corrected potential.", "left_out": "The energies have no zero-point or thermal part, and no spin–orbit coupling. The cell is neutral, and the surface has no defects but those named."}, "known_errors": ["Against 5 measured barriers along steps, r²SCAN+rVV10's median error is 35% (0.27 eV), and against 10 measured Ehrlich–Schwoebel barriers it is 0.15 eV (120% of their mean size), with 0.68 eV the worst. PBEsol's are 39% and 136%, and RPBE's 30% and 98%. Always guessing the median measured value would err by 18% and 0.05 eV (44%), so both miss our marks. It was noticed afterwards that one measured descent probably counts from a trap at the step's brink. Counted so, r²SCAN+rVV10's median error falls to 0.10 eV (85%), which still misses. Real steps have kinks, at which descent can be easier. On flat faces, mostly of metals, r²SCAN+rVV10's barriers have a median error of 26% against 87 measurements, which misses our mark of 20%.", "Against 26 measured adsorption energies of metal atoms, nearly all on metals, r²SCAN+rVV10's median error is 26% (0.53 eV; always guessing the measured median gives 15%), and it binds too strongly in 21. That misses our mark of 10%.", "A harder search from other starts, begun on another potential, was made for 7 random cases of this sort (1 slower one had not ended, and may do worse). It changed none of 27 barriers by over 0.03 eV, and 1 more had a value in only one of the searches. Rearranged structures are only met by chance, and it met one over 0.1 eV below the usual search's lowest in none of those cases.", "In 4 random cases at steps, one more layer with a finer k-mesh and more vacuum changed barriers by a mean of 0.02 eV (4% of their mean size) and at most 0.05 eV, and adsorption energies by a mean of 0.01 eV (1% or less of their mean size) and at most 0.01 eV. It changed one case's Ehrlich–Schwoebel barriers by more, from +0.09 to -0.06 eV by a hop, and from -0.07 to -0.16 by exchange. Wider terraces weren't tried. "], "meanings": "An adsorption energy is from the clean slab and the free atom, and is negative where the atom binds. The terrace's hop runs along the step, between the first and second rows behind the edge's own. A barrier for descending counts from the lowest site at the brink, or from the terrace's if the brink has none. An Ehrlich–Schwoebel barrier is the descent's saddle less that of the terrace's hop. In an exchange the adatom takes the place of an atom of the edge, and pushes it out to the step's foot. Exchange on the terrace and along the foot isn't covered, though on some (100) faces it is the terrace's easier move.", "doubts": ["Some of these results are doubtful; see the notes after them."], "energies_eV": {"barrier for hopping on the terrace": {"PBEsol": 0.249, "r²SCAN+rVV10": 0.221, "RPBE": 0.235}, "barrier for hopping along the step's foot": {"PBEsol": 0.121, "r²SCAN+rVV10": 0.159, "RPBE": 0.141}, "barrier for descending by a hop": {"PBEsol": 1.389, "r²SCAN+rVV10": 1.413, "RPBE": 1.225}, "Ehrlich–Schwoebel barrier, by a hop": {"PBEsol": 1.139, "r²SCAN+rVV10": 1.11, "RPBE": 0.975}, "barrier for descending by exchange": {"PBEsol": 0.685, "r²SCAN+rVV10": 0.765, "RPBE": 0.826}, "Ehrlich–Schwoebel barrier, by exchange": {"PBEsol": 0.435, "r²SCAN+rVV10": 0.462, "RPBE": 0.576}, "energy at the step's foot, from the terrace": {"PBEsol": -0.348, "r²SCAN+rVV10": -0.417, "RPBE": -0.192}, "adsorption energy at the step's foot": {"PBEsol": -5.86, "r²SCAN+rVV10": -5.872, "RPBE": -4.715}}, "agreement_between_methods": ["The barrier for hopping along the step's foot spans 0.038 eV among these 3 methods, or 27% of their mean size.", "The adsorption energy at the step's foot spans 1.157 eV among these 3 methods, or 21% of their mean size.", "Of descent by a hop and descent by exchange, descent by exchange is lower in PBEsol, r²SCAN+rVV10 and RPBE.", "They agree on the sign of each energy that more than one of them gives."], "rates_per_second": {"about": "At 25, 100, 250 and 400 °C, for crossing one copy of that saddle from the site that its barrier counts from, by transition-state theory with no tunnelling or recrossing. Every method takes PBEsol's prefactors, which treat the adatom alone, on a held slab, as a quantum harmonic oscillator. The prefactors haven't been checked against measurements, and an error of 0.1 eV in a barrier changes a rate 49-fold at 25 °C and 5.6-fold at 400 °C.", "hopping on the terrace": {"prefactor": "2.2e12, 2.2e12, 2.2e12, 2.2e12 (from vibrations of 2.5, 2.6 and 5.0 THz at the site, and 3.0 and 4.9 THz across the saddle)", "PBEsol": "1.4e8, 9.7e8, 8.9e9, 3.0e10", "r²SCAN+rVV10": "4.1e8, 2.3e9, 1.7e10, 4.9e10", "RPBE": "2.4e8, 1.5e9, 1.2e10, 3.9e10", "fastest_over_slowest": "3, 2.4, 1.9, 1.6"}, "hopping along the step's foot": {"prefactor": "1.1e12, 1.1e12, 1.1e12, 1.1e12 (from vibrations of 1.9, 2.5 and 4.1 THz at the site, and 4.1 and 4.3 THz across the saddle)", "note": "The barrier is under 3 kT from 250 °C in PBEsol, and from 400 °C in r²SCAN+rVV10 and RPBE. The motion is then no longer by separate hops, and the rate is only a scale.", "PBEsol": "1.0e10, 2.6e10, 7.7e10, 1.4e11", "r²SCAN+rVV10": "2.3e9, 8.0e9, 3.3e10, 7.3e10", "RPBE": "4.7e9, 1.4e10, 5.0e10, 1.0e11", "fastest_over_slowest": "4.4, 3.3, 2.3, 1.9"}, "descending by a hop": {"prefactor": "2.5e12, 2.5e12, 2.5e12, 2.5e12 (from vibrations of 2.5, 2.8 and 5.1 THz at the site, and 3.0 and 4.7 THz across the saddle)", "PBEsol": "8.4e-12, 4.4e-7, 1.1e-1, 1.0e2", "r²SCAN+rVV10": "3.3e-12, 2.1e-7, 6.2e-2, 6.7e1", "RPBE": "5.0e-9, 7.2e-5, 4.0e0, 1.7e3", "fastest_over_slowest": "1.5e3, 3.5e2, 65, 26"}, "descending by exchange": {"prefactor": "2.2e12, 2.2e12, 2.2e12, 2.2e12 (assumed to be that for hopping on the terrace, so these rates may be tenfold off or more)", "PBEsol": "5.9e0, 1.3e3, 5.6e5, 1.7e7", "r²SCAN+rVV10": "2.6e-1, 1.0e2, 9.5e4, 4.2e6", "RPBE": "2.4e-2, 1.6e1, 2.5e4, 1.5e6", "fastest_over_slowest": "2.4e2, 80, 23, 11"}}, "sites_and_saddles_in_PBEsol": {"terrace site": {"nearest_neighbours_A": "1 Hf at 2.60, 2 Hf at 2.62", "distance_beyond_the_edge's_row_A": -3.59, "height_over_the_edge's_row_A": 1.95, "most_displaced_atom_of_the_slab": "Hf, by 0.03 Å", "adatom's_Hirshfeld_moment_muB": 0.0, "change_in_the_work_function_eV": -0.02, "atoms_around_the_adatom_A": "Pd 0.00 0.00 0.00; Hf 0.01 -1.40 -2.20; Hf -1.58 1.35 -1.59; Hf 1.59 1.35 -1.59; Hf -3.14 -1.40 -2.17; Hf 3.16 -1.40 -2.17; Hf 0.00 3.94 -1.10"}, "saddle on the terrace": {"energy_over_the_terrace_site_eV": 0.249, "nearest_neighbours_A": "2 Hf at 2.56, 1 Hf at 2.85", "distance_beyond_the_edge's_row_A": -4.19, "height_over_the_edge's_row_A": 1.96, "most_displaced_atom_of_the_slab": "Hf, by 0.17 Å", "adatom's_Hirshfeld_moment_muB": 0.0, "change_in_the_work_function_eV": -0.01, "adatom's_rough_share_of_the_motion_along_the_path": 0.88, "atoms_around_the_adatom_A": "Pd 0.00 0.00 0.00; Hf 1.15 -0.85 -2.13; Hf -0.50 2.01 -1.51; Hf -1.92 -0.76 -1.96; Hf 2.65 1.90 -1.42; Hf -0.44 0.60 -4.20"}, "site at the brink": {"energy_over_the_terrace_site_eV": -0.002, "nearest_neighbours_A": "1 Hf at 2.60, 2 Hf at 2.61", "distance_beyond_the_edge's_row_A": -0.85, "height_over_the_edge's_row_A": 1.89, "most_displaced_atom_of_the_slab": "Hf, by 0.08 Å", "adatom's_Hirshfeld_moment_muB": 0.0, "change_in_the_work_function_eV": 0.03, "atoms_around_the_adatom_A": "Pd 0.00 0.00 0.00; Hf 0.00 -1.40 -2.19; Hf 1.58 1.29 -1.62; Hf -1.58 1.29 -1.62; Hf 3.16 -1.32 -2.12; Hf -3.16 -1.32 -2.12"}, "saddle of the descent by a hop": {"energy_over_the_terrace_site_eV": 1.387, "nearest_neighbours_A": "1 Hf at 2.52, 1 Hf at 2.53", "distance_beyond_the_edge's_row_A": 1.19, "height_over_the_edge's_row_A": 1.55, "most_displaced_atom_of_the_slab": "Hf, by 0.06 Å", "adatom's_Hirshfeld_moment_muB": 0.0, "change_in_the_work_function_eV": 0.11, "adatom's_rough_share_of_the_motion_along_the_path": 0.91, "atoms_around_the_adatom_A": "Pd 0.00 0.00 0.00; Hf -1.63 -0.78 -1.77; Hf 1.63 -0.78 -1.77; Hf 0.00 0.57 -3.91; Hf 0.00 -3.42 -2.26; Hf -1.58 3.20 -3.22; Hf 1.59 3.20 -3.22"}, "saddle of the descent by exchange": {"energy_over_the_terrace_site_eV": 0.684, "nearest_neighbours_A": "1 Hf at 2.54, 1 Hf at 2.61, 1 Hf at 2.81, 1 Hf at 2.91", "distance_beyond_the_edge's_row_A": -1.03, "height_over_the_edge's_row_A": 1.33, "most_displaced_atom_of_the_slab": "Hf, by 1.00 Å, with its neighbours 1 Pd at 2.54, 1 Hf at 2.82, 1 Hf at 2.86, 1 Hf at 3.10, 1 Hf at 3.11, 1 Hf at 3.30 Å", "adatom's_Hirshfeld_moment_muB": 0.0, "change_in_the_work_function_eV": 0.05, "adatom's_rough_share_of_the_motion_along_the_path": 0.41, "atoms_around_the_adatom_A": "Pd 0.00 0.00 0.00; Hf -0.49 2.29 -0.98; Hf 1.35 -1.56 -1.61; Hf -1.96 -1.34 -1.50; Hf 2.41 1.21 -1.09; Hf -0.31 0.12 -3.46; Hf -3.46 1.36 -1.08"}, "site at the step's foot": {"energy_over_the_terrace_site_eV": -0.348, "nearest_neighbours_A": "1 Hf at 2.59, 2 Hf at 2.80, 1 Hf at 2.86, 1 Hf at 2.87", "distance_beyond_the_edge's_row_A": 2.29, "height_over_the_edge's_row_A": -0.3, "most_displaced_atom_of_the_slab": "Hf, by 0.10 Å", "adatom's_Hirshfeld_moment_muB": 0.0, "change_in_the_work_function_eV": 0.07, "atoms_around_the_adatom_A": "Pd 0.00 0.00 0.00; Hf -0.01 -0.94 -2.41; Hf 1.56 -2.31 -0.16; Hf -1.58 -2.31 -0.16; Hf 1.55 1.75 -1.65; Hf -1.56 1.75 -1.65; Hf 3.19 -0.94 -2.31; Hf -3.20 -0.94 -2.31"}, "saddle along the step's foot": {"energy_over_the_terrace_site_eV": -0.226, "nearest_neighbours_A": "1 Hf at 2.56, 1 Hf at 2.57, 1 Hf at 2.76, 1 Hf at 2.77", "distance_beyond_the_edge's_row_A": 2.25, "height_over_the_edge's_row_A": -0.43, "most_displaced_atom_of_the_slab": "Hf, by 0.31 Å", "adatom's_Hirshfeld_moment_muB": 0.0, "change_in_the_work_function_eV": 0.05, "adatom's_rough_share_of_the_motion_along_the_path": 0.86, "atoms_around_the_adatom_A": "Pd 0.00 0.00 0.00; Hf 0.01 -2.56 0.06; Hf 0.01 1.94 -1.69; Hf -1.57 -0.88 -2.09; Hf 1.58 -0.88 -2.09; Hf -3.13 1.74 -1.48; Hf 3.15 1.74 -1.48; Hf -3.14 -2.33 -0.04; Hf 3.16 -2.33 -0.04"}}, "clean_surface": {"work_function_eV": {"PBEsol": 4.03, "r²SCAN+rVV10": 4.02, "RPBE": 3.82}, "largest_Hirshfeld_moment_of_an_atom_muB": {"PBEsol": 0.0, "r²SCAN+rVV10": 0.84, "RPBE": 0.0}}, "free_atom": {"moment_muB": {"PBEsol": 0.0, "r²SCAN+rVV10": 0.0, "RPBE": 0.0}}, "notes_on_the_results": {"doubts": ["For the saddle of the descent by a hop and site at the step's foot, the program warned in RPBE that it couldn't rule out a lower magnetic state.", "The clean slab is magnetic in r²SCAN+rVV10 (up to 0.84 μB on an atom), but not in PBEsol and RPBE. That magnetism may be an error of the functional, which its values then carry."]}, "run_times": ["r²SCAN+rVV10 relaxation of a bulk metal in the DFT code (2 atoms): 16 s on 8 vCPUs (AMD EPYC).", "r²SCAN+rVV10 relaxation of a clean slab (108 atoms): 656 s on one H100.", "PBEsol relaxation of a bulk metal in the DFT code (2 atoms): 10 s on 8 vCPUs (AMD EPYC).", "PBEsol relaxation of a clean slab, 2 runs (108 atoms): 37 to 56 s each on one H100.", "search for sites and paths on the learned potential PET-MAD-S v1.6.0 (109 atoms): 402 s on 8 vCPUs (Intel Xeon).", "PBEsol single points that steer the search in the DFT code, 10 runs (109 atoms): 37 to 43 s each on one H100.", "search for sites and paths on the learned potential PET-OMAD-S v1.0.0, corrected to the DFT points so far, 3 runs (109 atoms): 249 to 460 s each on 8 vCPUs (AMD EPYC, Intel Xeon).", "PBEsol points that settle a minimum, and its search for lower states, in the DFT code, 4 runs (109 atoms): 69 to 88 s each on one H100.", "PBEsol points that settle a saddle, and its search for lower states, in the DFT code, 5 runs (109 atoms): 82 to 98 s each on one H100.", "PBEsol single point of a clean slab, with the search for lower states, in the DFT code (108 atoms): 53 s on one H100.", "PBEsol states of a free atom in the DFT code (1 atoms): 14 s on 8 vCPUs (AMD EPYC).", "PBEsol single points for the adatom's vibrations in the DFT code, 6 runs (109 atoms): 46 to 57 s each on one H100.", "r²SCAN+rVV10 single point of a clean slab, with the search for lower states, in the DFT code (108 atoms): 179 s on one H100.", "r²SCAN+rVV10 states of a free atom in the DFT code (1 atoms): 108 s on 8 vCPUs (AMD EPYC).", "r²SCAN+rVV10 points that settle a minimum, and its search for lower states, in the DFT code, 3 runs (109 atoms): 196 to 233 s each on one H100.", "r²SCAN+rVV10 points that settle a saddle, and its search for lower states, in the DFT code, 4 runs (109 atoms): 263 to 358 s each on one H100.", "RPBE relaxation of a bulk metal in the DFT code (2 atoms): 22 s on 8 vCPUs (AMD EPYC).", "RPBE relaxation of a clean slab, 2 runs (108 atoms): 85 to 247 s each on one H100.", "RPBE single point of a clean slab, with the search for lower states, in the DFT code (108 atoms): 235 s on one H100.", "RPBE states of a free atom in the DFT code (1 atoms): 18 s on 8 vCPUs (AMD EPYC).", "RPBE points that settle a minimum, and its search for lower states, in the DFT code, 3 runs (109 atoms): 225 to 260 s each on one H100.", "RPBE points that settle a saddle, and its search for lower states, in the DFT code, 4 runs (109 atoms): 235 to 282 s each on one H100."]}